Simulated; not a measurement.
{"formula": "CaScHfIr2", "space_group": "I-4m2", "property": "relaxed structure and formation energy", "method": {"name": "r²SCAN", "program": "our DFT code", "known_error": "On alloys and other crystals with few anions or none in our tests, it missed measured formation enthalpies by 0.05 eV per atom and volumes by 1.5% on average. Its competing phases and elements may have used any of our builds. Put on one zero, their energies agreed within 0.13 meV per atom in nine of ten, but about one magnetic run in fifty ended in another state."}, "notes": ["A learned potential took the relaxation's first steps, and DFT finished it. No distortion of lower symmetry was looked for, except any that an order of spins or orbitals brings, so the crystal may be unstable against one.", "The values with spin–orbit coupling rest on a further run, with no atom moved. All the others leave it out. In our tests on six compounds, our DFT code and VASP differed by 0.01 eV per atom on average in the coupling's effect on the formation energy.", "The hull is built from a list of measured and predicted phases of these elements, in the same method. Most of those were relaxed by a learned potential and then loosely by DFT, which in a few left the potential's cell as it was.", "In our tests the cohesive energies of 22 transition metals missed by 0.4 eV per atom on average, and a compound carries its elements' errors in proportion.", "The states at the Fermi level are averaged over about 0.1 eV.", "Our list of phases has no other structure of this formula, so none was compared."], "structure": {"cell": {"a": 4.374, "c": 11.342}, "sites": [["Ca", "2a", 0, 0, 0], ["Sc", "2c", 0, 0.5, 0.25], ["Hf", "2d", 0, 0.5, 0.75], ["Ir", "4e", 0, 0, 0.3865]], "relaxed_in": "r²SCAN", "before_relaxation": {"source": "a calculated one from the Alexandria database", "space_group": "I-4m2", "cell": {"a": 4.396, "c": 11.397}, "sites": [["Ca", "2a", 0, 0, 0], ["Sc", "2c", 0, 0.5, 0.25], ["Hf", "2d", 0, 0.5, 0.75], ["Ir", "4e", 0, 0, 0.3859]]}}, "values": {"formation_energy_eV_per_atom": -0.812, "energy_above_hull_meV_per_atom": 58, "cohesive_energy_eV_per_atom": 6.16, "band_gap_eV": 0.0, "states_at_fermi_level_per_eV_per_atom": 0.44, "unenhanced_sommerfeld_coefficient_mJ_per_K2_per_mol_of_atoms": 1.04, "density_g_per_cm3": 9.92, "volume_Å3_per_atom": 21.7, "magnetic_order": "none", "formation_energy_with_spin_orbit_eV_per_atom": -0.8, "band_gap_with_spin_orbit_eV": 0.0, "states_at_fermi_level_with_spin_orbit_per_eV_per_atom": 0.49, "dimensions_of_bonding": 3, "is_polar": false, "nearest_neighbours_Å": {"Ir–Ir": 2.57, "Hf–Ir": 2.68, "Sc–Ir": 2.68, "Ca–Ir": 3.35}, "neighbours": {"Ca": "8 Ir at 3.35 Å, 4 Sc at 3.58 Å and 4 Hf at 3.58 Å", "Sc": "4 Ir at 2.68 Å, 4 Hf at 3.09 Å and 4 Ca at 3.58 Å [distorted cuboctahedron]", "Hf": "4 Ir at 2.68 Å, 4 Sc at 3.09 Å and 4 Ca at 3.58 Å [distorted cuboctahedron]", "Ir": "1 Ir at 2.57 Å, 2 Sc at 2.68 Å, 2 Hf at 2.68 Å and 4 Ca at 3.35 Å"}, "lowest_mixture_of_other_formulas": [{"formula": "HfIr", "space_group": "Cmcm", "share_of_atoms": 0.4, "formation_energy_eV_per_atom": -1.053, "structure_is_by_analogy": true}, {"formula": "ScIr", "space_group": "Pm-3m", "share_of_atoms": 0.4, "formation_energy_eV_per_atom": -1.122, "structure_is_from": "the Materials Project"}, {"formula": "Ca", "share_of_atoms": 0.2}], "energy_above_that_mixture_meV_per_atom": 58}, "notes_on_the_results": {"notes": ["The formation energy is relative to fcc Ca, hcp Sc (ferromagnetic in r²SCAN, unlike the real metal; the moments lower that metal by about 40 meV per Sc atom), hcp Hf and fcc Ir.", "No lower state came from starting with parallel spins."]}, "run_times": {"relaxation_and_ground_state": ["The learned potential PET-MAD, first guess at the structure, which DFT may not use (5 atoms): 9 s on 4 vCPUs (AMD EPYC).", "Our DFT code, r²SCAN single point, 5 runs (5 atoms): from 7 s (288 k-points, light settings) to 14 s (864 k-points) on 4 vCPUs (AMD EPYC), summing to 55 s.", "Our DFT code, r²SCAN relaxation (5 atoms, 400 k-points, 6 steps): 16 s on 4 vCPUs (AMD EPYC).", "Our DFT code, r²SCAN single point with band energies (5 atoms, 400 k-points, bands at 184 k-points): 27 s on 4 vCPUs (AMD EPYC).", "Our DFT code, r²SCAN single point with density of states (5 atoms, 243 k-points, 1,944-point k-mesh for the density of states): 21 s on 4 vCPUs (AMD EPYC).", "Our DFT code, r²SCAN+SOC single point with density of states (5 atoms, 243 k-points, 1,944-point k-mesh for the density of states): 24 s on 16 vCPUs (AMD EPYC).", "Together these used 15 vCPU-minutes."]}}